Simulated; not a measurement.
{"formula": "La2TeO6", "space_group": "P2_1/c", "property": "effective masses", "method": {"name": "r²SCAN without spin–orbit coupling or phonons, as the bare bands' conductivity masses, averaged over each edge's carriers at 300 K", "program": "The DFT code and BoltzTraP2 26.3.1", "known_error": "We have no test on bands as narrow as its holes', whose masses depend strongly on the functional, and whose real carriers often hop as small polarons, while in our tests the electrons' masses of 12 semiconductors were 8% off HSE06's."}, "notes": ["A carrier's mass is the harmonic mean over directions.", "The distance to the next band is the least at one k-point, among the states within 0.1 eV of the edge.", "Coordinates of k are in the reciprocal axes of the conventional cell.", "The remaining notes are on the crystal's structure and ground state.", "The gap in r²SCAN is typically 20 to 30% too narrow, by our tests."], "values": {"electron_mass_mₑ": 1.0, "electron_masses_by_direction_mₑ": {"along b": 0.89, "along a": 0.99, "normal to the ab plane": 1.2}, "electron_density_of_states_mass_mₑ": 0.96, "effective_density_of_conduction_states_at_300_K_per_cm3": 2.3e+19, "conduction_bottom_at": "Γ", "distance_to_the_next_conduction_band_eV": 0.35, "hole_mass_mₑ": 5.7, "hole_masses_by_direction_mₑ": {"along b": 2.7, "at 22° from the normal to the bc plane": 8.1, "along [10−1]": 40}, "hole_density_of_states_mass_mₑ": 14, "effective_density_of_valence_states_at_300_K_per_cm3": 1.3e+21, "valence_top_at": "near k = (0.24, 0.5, −0.01)", "distance_to_the_next_valence_band_eV": 0.0}, "structure": {"cell": {"a": 5.629, "b": 6.231, "c": 9.324, "beta": 122.06}, "sites": [["La", "4e", 0.2821, 0.077, 0.7488], ["Te", "2a", 0, 0, 0], ["O", "4e", 0.0958, 0.0602, 0.226], ["O", "4e", 0.2126, 0.7349, 0.0744], ["O", "4e", 0.332, 0.152, 0.0465]], "relaxed_in": "r²SCAN", "starting_structure": "a calculated one from the Alexandria database"}, "ground_state": {"method": "r²SCAN", "program": "dft", "energy_above_hull_meV_per_atom": 41, "magnetic_order": "none"}, "notes_on_the_results": {"notes": ["Two bands meet at the valence top, to within 5 meV.", "The remaining notes are on the crystal's structure and ground state.", "The crystal lies 41 meV per atom above another structure of this formula, one from the Materials Project in space group P2_12_12_1."]}, "run_times": {"this_property": ["r²SCAN single point with band energies, 5 runs (18 atoms, 36 k-points): from 20 s (bands at 286 k-points) to 29 s (bands at 63 k-points) on 16 vCPUs (Intel Xeon), summing to 2.0 min.", "BoltzTraP2, band interpolation and Boltzmann transport (18 atoms, 6 bands, 563 irreducible k-points): 8 s on 4 vCPUs (AMD EPYC).", "Together these used 33 vCPU-minutes."]}}